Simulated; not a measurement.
{"formula": "SrPdCuZn2", "space_group": "Imm2", "property": "plasma frequency and Fermi velocity", "method": {"name": "r²SCAN", "program": "The DFT code and BoltzTraP2 26.3.1", "known_error": "In our tests on 28 metals, its plasma frequencies missed the measured ones by 13% in the median and were mostly too high, most of all in the magnets Fe and FeSn, at 1.7 and 2.6 times the measured."}, "notes": ["BoltzTraP2 interpolated the bands from 941 irreducible k-points. The sums over the Fermi surface are at 300 K, without spin–orbit coupling. The plasma frequency is Drude's, unscreened. All electrons are taken to have one mean free path λ, which isn't calculated. Correlations that make electrons heavier are left out."], "values": {"plasma_frequency_eV": 5.56, "rms_fermi_velocity_1e5_m_per_s": 7.26, "resistivity_times_mean_free_path_1e-16_ohm_m2": 12.4, "lowest_plasma_frequency_eV": 4.47, "highest_plasma_frequency_eV": 6.07, "resistivity_times_mean_free_path_along_best_axis_1e-16_ohm_m2": 10.3, "resistivity_times_mean_free_path_along_worst_axis_1e-16_ohm_m2": 18.1}, "structure": {"cell": {"a": 4.232, "b": 4.336, "c": 10.506}, "sites": [["Sr", "2a", 0, 0, 0], ["Pd", "2a", 0, 0, 0.3882], ["Cu", "2b", 0, 0.5, 0.2529], ["Zn", "2a", 0, 0, 0.6284], ["Zn", "2b", 0, 0.5, 0.7554]], "relaxed_in": "r²SCAN", "starting_structure": "a calculated one from the Alexandria database"}, "ground_state": {"method": "r²SCAN", "program": "dft", "energy_above_hull_meV_per_atom": 97, "magnetic_order": "none"}, "notes_on_the_results": {"notes": ["The plasma frequency is 6.07 eV along b, 5.99 along a and 4.47 along c, with a root mean square of 5.56. On their own k-mesh, these sums have 0.43 states per eV and atom at the Fermi level.", "The resistivity times λ is 10.3 × 10⁻¹⁶ Ω m² along b, 11.2 along a and 18.1 along c, with a harmonic mean of 12.4."]}, "run_times": {"this_property": ["r²SCAN single point with band energies, 4 runs (5 atoms, 480 k-points): from 30 s (bands at 152 k-points) to 79 s (bands at 320 k-points) on 4 vCPUs (Intel Xeon), summing to 3.5 min.", "r²SCAN single point with band energies (5 atoms, 480 k-points, bands at 941 k-points): 9 s on 16 vCPUs (AMD EPYC).", "BoltzTraP2, band interpolation and Boltzmann transport, 3 runs (5 atoms, 4 bands): from 10 s (941 irreducible k-points) to 11 s (331 irreducible k-points) on 4 vCPUs (AMD EPYC), summing to 32 s.", "Together these used 18 vCPU-minutes."]}}